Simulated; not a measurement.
{"material": "amorphous SiO₂/largely crystalline HfO₂ with an oxide layer of 50% Rb and 50% Ta", "family": "dipole layers between amorphous silica and largely crystalline hafnia", "design": {"dopant": "Rb", "codopant": "Ta", "share": 50}, "added_cations_1e14_per_cm2": {"Rb": 3.63, "Ta": 3.63}, "method": "Learned potentials made this structure. NEP89 quenched the two films, and PET-MAD relaxed them, and then, with every mass set to 25 u, melted the middle of the stack at 5000 K, held it at 3200 K for 4.5 ps, cooled it to 1400 K in 9 ps and then to 100 K, and relaxed it. r²SCAN at 500 eV (PAW, Γ point, dipole correction) then relaxed it for up to 12 steps, towards 0.12 eV/Å. Atoms tagged 0 stayed where the potentials put them, and those tagged 2 moved as one body. The undoped stacks' and crystalline oxides' values were calculated beforehand in the DFT code, with the same PAW files. A threshold shift is the vacuum step of a blank, which is the same stack with a layer of HfO₂, less this stack's.", "check_against_measurements": "This method missed its check: for six elements, differences between mean shifts were 0.32 V off, where 0.25 was allowed and predicting no change gives 0.44. That supports a large change's direction, and not its size. The other quantities are unchecked. No measured shift was compared for Rb.", "limits": "There is no silicon channel, gate metal or fixed charge, and the layer was put at the interface by hand. The potentials have no explicit long-range electrostatics. PET-MAD's energies favour large dipoles more than r²SCAN's do, so it probably exaggerates differences between layers. The slab's free faces can set its gap. The melt's height is fixed by an assumed volume for each oxide, which the added thickness mostly repeats.", "note": "This is one small glass. Its step scatters from glass to glass by 0.6 to 1.2 V, depending on the layer, so only the mean of many is a prediction. A state's shares are as the DFT code divides it among the atoms, and another division would give other shares.", "zero_of_the_shifts": "The blank only adds HfO₂ to HfO₂, which should shift nothing, yet its vacuum step lies 0.26 ± 0.05 V from that of the stack with no layer, for an unknown cause. So the zero of these shifts is unsure by about that much, and those from the blank were mostly more negative than the measured ones.", "threshold_shift_of_all_cells_V": {"mean": -1.18, "standard_error": 0.084, "cells": 128, "mean_from_the_stack_with_no_layer": -0.916}, "r2SCAN": {"vacuum_step_hafnia_less_silica_eV": 0.264, "slab_gap_eV": 3.36, "highest_filled_state_shares": {"Si": 0.0, "O": 0.96, "Hf": 0.03, "Ta": 0.01, "Rb": 0.0}, "lowest_empty_state_shares": {"Si": 0.24, "O": 0.65, "Hf": 0.01, "Ta": 0.05, "Rb": 0.06}, "threshold_shift_V": -2.239, "largest_force_left_eV_per_angstrom": 0.064, "dopants": {"Rb": {"effective_coordination_number": 5.27, "oxygen_bond_angstrom": 2.948, "share_of_its_oxygens_on_Si": 0.6, "share_of_its_oxygens_on_Hf": 0.25}, "Ta": {"effective_coordination_number": 5.22, "oxygen_bond_angstrom": 1.953, "share_of_its_oxygens_on_Si": 0.22, "share_of_its_oxygens_on_Hf": 0.56}}, "Si_O_Si_bridges": 45, "oxygens_on_one_Si": 6, "O_O_bonds": 0}, "structure_from_the_learned_potentials": {"cell_angstrom": [10.5, 10.5, 30.0], "elements": "Si Si O O O Si O Si Si O O Si O O Si O O O O O O Si O O Si Si Si Si O O O Si O O O O Si O Si O O O O O Si O O O Si O O Si O Si O O Si O O O Si O Si O O O O O Si O Si O O O O Hf O Hf O Hf O O Hf O Hf Hf O O Hf O O O Hf O Hf O Hf O O O Hf O Hf O Hf Hf O Hf O O O O O O O O O O O O Hf O O O O Hf Hf O O Hf O O O Hf Hf Hf O Hf O O Hf O O O O Ta O O Rb O O Ta O O Rb Rb O O O Rb O O Ta Ta", "tags": "01101100010001111011011010111101100111011111110010010011101000001100010021211111222212222112121221111122111221211121212122121212122221222111221111111111111111111111", "positions_angstrom": [[5.265, 9.789, 6.449], [7.575, 5.794, 9.505], [8.754, 7.326, 17.443], [4.364, 3.748, 6.854], [8.656, 5.369, 10.638], [2.111, 4.814, 12.148], [2.082, 4.79, 7.505], [4.171, 7.804, 8.463], [0.012, 1.104, 7.176], [1.842, 0.578, 12.709], [4.382, 6.175, 8.182], [0.307, 8.926, 6.185], [2.952, 1.602, 7.659], [1.7, 9.234, 14.507], [9.332, 8.98, 11.431], [2.192, 8.738, 17.024], [8.028, 8.208, 12.146], [5.263, 8.869, 7.827], [9.768, 3.154, 11.512], [0.165, 8.944, 12.35], [6.665, 4.502, 8.975], [3.786, 7.48, 11.572], [1.799, 2.942, 9.362], [0.81, 10.486, 6.288], [1.62, 9.456, 12.909], [8.231, 9.89, 6.422], [1.798, 8.058, 15.664], [6.618, 8.189, 11.255], [5.901, 3.202, 13.838], [2.481, 3.215, 11.955], [0.596, 0.721, 8.674], [7.45, 0.596, 10.974], [1.796, 4.955, 13.746], [3.448, 6.298, 5.814], [4.139, 8.991, 5.523], [6.573, 9.72, 10.644], [2.805, 1.615, 11.843], [7.477, 1.817, 9.903], [2.056, 1.378, 8.992], [3.309, 5.931, 11.807], [9.46, 8.282, 9.991], [2.767, 8.531, 12.259], [6.648, 6.982, 10.176], [6.858, 1.214, 12.369], [10.037, 4.401, 10.612], [4.297, 1.504, 12.484], [1.498, 8.148, 5.394], [10.365, 4.466, 8.981], [2.471, 5.306, 15.194], [6.758, 9.815, 5.763], [2.825, 8.132, 7.604], [6.396, 3.06, 9.732], [8.307, 6.558, 8.274], [2.994, 7.885, 5.997], [3.916, 7.955, 10.036], [2.783, 0.894, 10.364], [5.693, 2.353, 12.507], [8.932, 0.849, 6.813], [0.366, 7.278, 15.71], [9.318, 9.075, 5.496], [3.603, 5.219, 7.074], [0.397, 2.699, 7.066], [4.455, 2.186, 7.461], [5.073, 0.924, 6.624], [5.812, 3.353, 11.224], [0.812, 5.273, 11.304], [5.297, 2.321, 8.86], [10.45, 8.149, 7.603], [1.056, 3.74, 8.175], [5.301, 7.831, 12.181], [9.045, 8.014, 8.433], [8.076, 9.159, 7.855], [2.046, 5.679, 24.546], [8.481, 0.042, 18.576], [9.042, 5.678, 24.543], [9.216, 8.683, 19.123], [9.232, 7.201, 20.671], [3.763, 6.049, 20.459], [9.004, 5.085, 16.481], [7.221, 0.672, 20.339], [9.035, 2.869, 24.602], [2.04, 0.428, 24.552], [0.293, 1.72, 24.18], [0.296, 0.466, 22.597], [9.052, 3.245, 19.107], [9.048, 9.558, 23.083], [9.046, 0.43, 24.554], [0.292, 3.193, 22.794], [3.794, 6.968, 24.179], [5.57, 4.606, 20.864], [3.752, 7.387, 18.903], [5.543, 8.118, 24.606], [7.36, 6.325, 20.611], [5.539, 0.428, 24.539], [2.101, 8.595, 19.194], [7.301, 0.461, 22.596], [2.044, 4.306, 23.075], [9.114, 4.581, 20.906], [1.904, 4.546, 20.964], [2.03, 1.843, 20.797], [5.314, 3.36, 19.317], [7.318, 8.161, 19.542], [9.039, 4.304, 23.077], [7.28, 5.715, 22.597], [0.277, 5.946, 20.514], [3.772, 0.696, 20.496], [0.355, 2.214, 18.942], [5.536, 4.308, 23.079], [2.046, 2.87, 24.603], [0.451, 9.848, 19.003], [2.044, 8.12, 24.605], [0.409, 7.268, 18.685], [2.069, 9.797, 20.962], [6.046, 7.428, 17.36], [7.298, 8.439, 22.794], [8.982, 1.865, 20.61], [5.539, 5.676, 24.557], [9.059, 9.845, 20.942], [3.782, 0.459, 22.591], [0.222, 4.754, 18.754], [5.544, 9.55, 23.076], [5.536, 2.868, 24.603], [5.531, 9.816, 20.901], [3.795, 8.435, 22.786], [6.096, 0.032, 18.395], [3.788, 1.719, 24.173], [2.016, 3.296, 19.404], [3.791, 3.183, 22.778], [5.479, 7.114, 20.66], [7.293, 6.968, 24.181], [0.296, 8.439, 22.784], [0.298, 5.716, 22.592], [7.286, 3.188, 22.784], [0.234, 0.72, 20.475], [0.296, 6.972, 24.175], [2.045, 9.556, 23.077], [3.798, 5.712, 22.595], [5.386, 8.638, 19.1], [5.463, 1.841, 20.731], [2.883, 6.894, 15.164], [7.289, 1.722, 24.175], [9.049, 8.118, 24.606], [3.605, 4.632, 19.049], [7.688, 5.253, 18.904], [8.945, 0.051, 11.295], [7.226, 6.028, 17.176], [6.694, 5.4, 15.348], [7.724, 0.086, 15.703], [9.393, 1.666, 13.891], [5.83, 2.142, 16.375], [1.984, 7.098, 20.685], [7.434, 1.023, 17.203], [3.652, 9.911, 18.957], [1.433, 5.014, 16.389], [9.079, 5.65, 13.578], [5.807, 8.761, 14.936], [5.816, 4.499, 17.491], [7.122, 2.43, 19.041], [3.754, 4.308, 15.411], [2.962, 0.845, 16.564], [3.665, 2.164, 18.89], [8.725, 2.419, 17.171], [10.41, 6.057, 17.167], [5.571, 3.854, 15.671]]}, "structure_after_r2SCAN": {"cell_angstrom": [10.5, 10.5, 30.0], "elements": "Si Si O O O Si O Si Si O O Si O O Si O O O O O O Si O O Si Si Si Si O O O Si O O O O Si O Si O O O O O Si O O O Si O O Si O Si O O Si O O O Si O Si O O O O O Si O Si O O O O Hf O Hf O Hf O O Hf O Hf Hf O O Hf O O O Hf O Hf O Hf O O O Hf O Hf O Hf Hf O Hf O O O O O O O O O O O O Hf O O O O Hf Hf O O Hf O O O Hf Hf Hf O Hf O O Hf O O O O Ta O O Rb O O Ta O O Rb Rb O O O Rb O O Ta Ta", "tags": "01101100010001111011011010111101100111011111110010010011101000001100010021211111222212222112121221111122111221211121212122121212122221222111221111111111111111111111", "positions_angstrom": [[5.265, 9.789, 6.449], [7.565, 5.799, 9.504], [8.6, 7.453, 17.35], [4.364, 3.748, 6.854], [8.643, 5.37, 10.628], [2.073, 4.863, 12.135], [2.082, 4.79, 7.505], [4.171, 7.804, 8.463], [0.012, 1.104, 7.176], [1.807, 0.637, 12.656], [4.382, 6.175, 8.182], [0.307, 8.926, 6.185], [2.952, 1.602, 7.659], [1.654, 9.32, 14.458], [9.318, 9.004, 11.416], [2.046, 8.841, 16.968], [8.02, 8.225, 12.124], [5.263, 8.869, 7.827], [9.777, 3.172, 11.509], [0.169, 8.971, 12.292], [6.665, 4.502, 8.975], [3.768, 7.522, 11.573], [1.801, 2.942, 9.35], [0.81, 10.486, 6.288], [1.602, 9.518, 12.866], [8.231, 9.89, 6.422], [1.678, 8.145, 15.614], [6.608, 8.209, 11.243], [5.914, 3.29, 13.8], [2.479, 3.273, 11.932], [0.596, 0.721, 8.674], [7.433, 0.617, 10.977], [1.678, 5.02, 13.704], [3.448, 6.298, 5.814], [4.139, 8.991, 5.523], [6.556, 9.739, 10.635], [2.8, 1.67, 11.834], [7.474, 1.831, 9.897], [2.056, 1.378, 8.992], [3.276, 5.983, 11.81], [9.453, 8.296, 9.978], [2.774, 8.61, 12.228], [6.642, 6.999, 10.16], [6.832, 1.239, 12.357], [10.031, 4.418, 10.609], [4.277, 1.556, 12.503], [1.498, 8.148, 5.394], [10.365, 4.466, 8.981], [2.336, 5.392, 15.16], [6.758, 9.815, 5.763], [2.825, 8.132, 7.604], [6.392, 3.068, 9.733], [8.307, 6.558, 8.274], [2.994, 7.885, 5.997], [3.903, 7.97, 10.023], [2.812, 0.93, 10.354], [5.682, 2.394, 12.512], [8.932, 0.849, 6.813], [0.239, 7.386, 15.624], [9.318, 9.075, 5.496], [3.603, 5.219, 7.074], [0.397, 2.699, 7.066], [4.455, 2.186, 7.461], [5.073, 0.924, 6.624], [5.787, 3.366, 11.204], [0.799, 5.31, 11.251], [5.297, 2.321, 8.86], [10.45, 8.149, 7.603], [1.056, 3.74, 8.175], [5.292, 7.845, 12.16], [9.045, 8.014, 8.433], [8.076, 9.159, 7.855], [1.859, 5.816, 24.458], [8.307, 0.173, 18.496], [8.855, 5.816, 24.454], [9.036, 8.808, 19.046], [9.055, 7.334, 20.587], [3.585, 6.172, 20.375], [8.835, 5.225, 16.385], [7.039, 0.805, 20.269], [8.848, 3.007, 24.514], [1.854, 0.566, 24.464], [0.106, 1.858, 24.092], [0.11, 0.604, 22.508], [8.862, 3.378, 19.05], [8.862, 9.695, 22.994], [8.86, 0.568, 24.465], [0.105, 3.331, 22.705], [3.607, 7.106, 24.09], [5.401, 4.747, 20.762], [3.577, 7.5, 18.821], [5.356, 8.256, 24.517], [7.171, 6.468, 20.538], [5.352, 0.566, 24.45], [1.925, 8.717, 19.131], [7.115, 0.599, 22.508], [1.858, 4.444, 22.986], [8.934, 4.71, 20.811], [1.72, 4.678, 20.862], [1.847, 1.981, 20.716], [5.135, 3.484, 19.237], [7.14, 8.288, 19.451], [8.852, 4.442, 22.988], [7.093, 5.852, 22.508], [0.1, 6.078, 20.437], [3.589, 0.828, 20.417], [0.155, 2.345, 18.874], [5.35, 4.446, 22.99], [1.859, 3.008, 24.514], [0.269, 9.964, 18.931], [1.857, 8.258, 24.516], [0.241, 7.389, 18.599], [1.885, 9.943, 20.872], [5.876, 7.568, 17.261], [7.111, 8.577, 22.705], [8.789, 1.999, 20.536], [5.352, 5.814, 24.468], [8.867, 9.982, 20.848], [3.595, 0.597, 22.502], [0.016, 4.883, 18.661], [5.358, 9.688, 22.987], [5.35, 3.006, 24.514], [5.362, 9.958, 20.806], [3.608, 8.573, 22.697], [5.906, 0.148, 18.273], [3.602, 1.857, 24.084], [1.835, 3.408, 19.319], [3.604, 3.32, 22.689], [5.291, 7.258, 20.587], [7.106, 7.106, 24.092], [0.11, 8.577, 22.695], [0.111, 5.854, 22.503], [7.1, 3.326, 22.695], [0.049, 0.852, 20.393], [0.11, 7.11, 24.086], [1.859, 9.694, 22.988], [3.611, 5.85, 22.506], [5.21, 8.756, 19.017], [5.282, 1.983, 20.644], [2.762, 6.975, 15.12], [7.102, 1.86, 24.086], [8.862, 8.256, 24.517], [3.431, 4.747, 18.967], [7.504, 5.397, 18.82], [8.927, 0.07, 11.273], [7.063, 6.172, 17.095], [6.524, 5.555, 15.272], [7.541, 0.222, 15.605], [9.33, 1.775, 14.021], [5.659, 2.261, 16.308], [1.805, 7.232, 20.61], [7.268, 1.146, 17.125], [3.482, 10.026, 18.891], [1.285, 5.106, 16.34], [8.976, 5.682, 13.578], [5.674, 8.886, 14.865], [5.658, 4.625, 17.405], [6.944, 2.548, 18.938], [3.618, 4.39, 15.318], [3.082, 0.87, 16.508], [3.485, 2.277, 18.804], [8.55, 2.551, 17.067], [10.249, 6.174, 17.097], [5.44, 3.977, 15.605]]}, "run_times": ["melt and quench of 2 cells with the learned potential PET-MAD, 64 runs (164 atoms): 2,657 to 6,683 s each on 4 vCPUs (AMD EPYC, Intel Xeon).", "r²SCAN relaxation, 128 runs (164 atoms): 102 to 1,099 s each on 16 vCPUs (AMD EPYC, Intel Xeon).", "HSE06 single point, 4 runs (164 atoms): 450 to 1,037 s each on 16 vCPUs (AMD EPYC, Intel Xeon)."]}